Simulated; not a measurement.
{"formula": "NaYCoCl6", "space_group": "P-31c", "property": "Bader charges", "method": {"name": "r²SCAN+U+rVV10 (U = 2.3 eV on Co), with Bader's analysis of the density", "program": "our DFT code", "known_error": "In our tests on over 100 crystals, our DFT code's and VASP's mean charges of an element differed by 0.01 e in the median, and by about 0.3 e at most, in perchlorates, where our DFT code's match a calculation with all the electrons."}, "notes": ["A Bader charge is not an oxidation state: in a salt it's usually smaller, and in an alloy it also counts how the atoms share the space.", "Our own script averages the atoms' charges, and gives any maximum of the density on a bond between two like atoms of a non-metal or metalloid to those atoms.", "The remaining notes are on the crystal's structure and ground state.", "In our tests on five chlorides and bromides, the gap in r²SCAN with a U was up to 1.5 eV too narrow.", "r²SCAN+U+rVV10 can choose the wrong magnetic order, or give one to a crystal that really has none."], "caution": "The crystal's structure or ground state is in some doubt; see the notes after the results.", "values": {"mean_charges_e": {"Na": 0.89, "Y": 2.19, "Co": 1.29, "Cl": -0.73}, "mean_basin_volumes_Å3": {"Na": 9.3, "Y": 13.9, "Co": 10.6, "Cl": 31.1}}, "structure": {"cell": {"a": 6.522, "c": 11.986}, "sites": [["Na", "2b", 0, 0, 0], ["Y", "2c", "1/3", "2/3", 0.25], ["Co", "2d", "2/3", "1/3", 0.25], ["Cl", "12i", 0.0206, 0.3626, 0.6315]], "relaxed_in": "r²SCAN+U+rVV10 (U = 2.3 eV on Co)", "starting_structure": "a calculated one from the Alexandria database"}, "ground_state": {"method": "r²SCAN+U+rVV10", "program": "our DFT code", "energy_above_hull_meV_per_atom": 14, "magnetic_order": "antiferromagnetic", "kind_of_order_is_decided_in_this_method": false}, "notes_on_the_results": {"notes": ["The remaining notes are on the crystal's structure and ground state.", "The magnetic order is undecided, since the lowest states are too close to rank with confidence."]}, "run_times": {"this_property": ["Our DFT code, r²SCAN+U+rVV10 single point with Bader charges (18 atoms, 144 k-points, spin-polarised): 50 s on 16 vCPUs (Intel Xeon)."]}}